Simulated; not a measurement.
{"formula": "Sc4GeAs2S", "space_group": "P2/m", "property": "orbital make-up of the electronic states", "method": {"name": "r²SCAN, with Löwdin's projections of the states", "program": "our DFT code", "known_error": "In our tests on 61 crystals, our DFT code and VASP agreed within 0.05 eV on a centre and 1 point on a share nine times in ten, but another choice of orbitals often changes a share by 10 to 60% of itself, and typically moves a centre by 0.1 eV, or by 0.3 for an early metal's d and 0.7 for a metal's p."}, "notes": ["Our DFT code projects the states on free atoms' orbitals, made orthogonal by Löwdin's method, and our own script averages over energy, so counts and shares are approximate.", "A shell's centre is the mean energy of the middle 80% of its filled states, over all its element's atoms, and its marks are the means around their 10% and 90% points. Its count includes its share of the bonds, so a formally empty shell has one too.", "Energies are from the Fermi level, and states are counted down to −17 eV. A shell may have gaps between its marks, so its centre is a mean and needn't be a level. Weight in a distant band can pull a mark far out, and the centre too.", "Densities of states are of both spins, and are converged to about 5%, except beside narrow peaks and in dips. Those at the Fermi level are averaged over about 0.1 eV, so beside a steep edge they take in its tail.", "The rest of the states lies in shells that aren't named, such as most elements' outer s, or in no orbital, as between the atoms. Most metals' empty p shells aren't projected on, so their neighbours' counts and shares take in part of that weight.", "The d shell of Sc is wide enough to take in part of the neighbours' states, so its weight in the filled states and at the Fermi level can be too high."], "values": {"filled_shells": {"Sc 3d": {"electrons_per_atom": 1.8, "centre_eV": -2.54, "lower_mark_eV": null, "upper_mark_eV": -0.7}, "Ge 4s": {"electrons_per_atom": 1.5, "centre_eV": -8.22, "lower_mark_eV": -8.6, "upper_mark_eV": -6.5}, "Ge 4p": {"electrons_per_atom": 3.3, "centre_eV": -1.68, "lower_mark_eV": -4.0, "upper_mark_eV": -0.6}, "As 4s": {"electrons_per_atom": 1.6, "centre_eV": -10.92, "lower_mark_eV": -11.4, "upper_mark_eV": -9.8}, "As 4p": {"electrons_per_atom": 4.1, "centre_eV": -2.77, "lower_mark_eV": -4.4, "upper_mark_eV": -1.5}, "S 3p": {"electrons_per_atom": 4.8, "centre_eV": -4.62, "lower_mark_eV": -5.4, "upper_mark_eV": -2.9}}, "states_at_the_fermi_level_per_eV_per_atom": 0.15, "mean_states_per_eV_per_atom_in_ranges_from_the_fermi_level": {"−1.5 to 0 eV": 0.39, "−0.3 to 0 eV": 0.16, "0 to 0.3 eV": 0.16, "0 to 1.5 eV": 0.35}, "shares_at_the_fermi_level_percent": {"Sc 3d": 62, "Ge 4p": 19, "As 4p": 13, "S 3p": 2, "the rest": 4}, "states_at_the_fermi_level_per_eV_per_atom_of_its_element": {"Sc 3d": 0.18, "Ge 4s": 0.001, "Ge 4p": 0.23, "As 4s": 0.001, "As 4p": 0.077, "S 3p": 0.025}}, "structure": {"cell": {"a": 6.638, "b": 3.829, "c": 6.667, "beta": 109.28}, "sites": [["Sc", "2m", 0.2493, 0, 0.7529], ["Sc", "2n", 0.2485, 0.5, 0.2509], ["Ge", "1a", 0, 0, 0], ["As", "1e", 0.5, 0.5, 0], ["As", "1g", 0.5, 0, 0.5], ["S", "1f", 0, 0.5, 0.5]], "relaxed_in": "r²SCAN", "starting_structure": "a calculated one from the Alexandria database"}, "ground_state": {"method": "r²SCAN", "program": "our DFT code", "energy_above_hull_meV_per_atom": 20, "magnetic_order": "none"}, "notes_on_the_results": {"notes": ["Part of Sc 3d lies far down, among the s bands, which pull its lower mark down to −7.4 eV, so that isn't given as a value.", "Within 1.5 eV of the Fermi level the density of states, per eV and atom and averaged over about 0.1 eV, is highest (0.76) at the upper end of that range. Within 1.5 eV of the Fermi level it is lowest (0.14) at −0.05 eV."]}, "run_times": {"this_property": ["Our DFT code, r²SCAN single point with density of states (8 atoms, 324 k-points, 2,057-point k-mesh for the density of states): 33 s on 16 vCPUs (AMD EPYC)."]}}